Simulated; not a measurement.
{"formula": "Cs2BeSiS4", "space_group": "Fddd", "property": "effective masses", "method": {"name": "r²SCAN+rVV10 without spin–orbit coupling or phonons, as the bare bands' conductivity masses, averaged over each edge's carriers at 300 K", "program": "The DFT code and BoltzTraP2 26.3.1", "known_error": "In our tests against HSE06 with spin–orbit coupling, r²SCAN's mean masses were 8% off for the electrons of 12 semiconductors and 13% off for the holes of nine, which were mostly too light."}, "notes": ["A carrier's mass is the harmonic mean over directions.", "The distance to the next band is the least at one k-point, among the states within 0.1 eV of the edge.", "Values are capped at 50 mₑ. A heavier mass is only rough, and the interpolation's noise can make it far too light.", "Coordinates of k are in the reciprocal axes of the conventional cell.", "The remaining notes are on the crystal's structure and ground state.", "The gap in r²SCAN+rVV10 is typically 20 to 30% too narrow, by our tests."], "values": {"electron_mass_mₑ": 0.83, "electron_masses_by_direction_mₑ": {"along a": 0.51, "along b": 0.71, "along c": 3.8}, "electron_density_of_states_mass_mₑ": 1.6, "effective_density_of_conduction_states_at_300_K_per_cm3": 5.3e+19, "conduction_bottom_at": "near k = (0.37, 1, 1)", "distance_to_the_next_conduction_band_eV": 0.0, "hole_mass_mₑ": 1.9, "hole_masses_by_direction_mₑ": {"along a": 1.0, "along b": 1.8, "along c": "over 50"}, "hole_density_of_states_mass_mₑ": 3.5, "effective_density_of_valence_states_at_300_K_per_cm3": 1.6e+20, "valence_top_at": "Γ", "distance_to_the_next_valence_band_eV": 0.0}, "structure": {"origin_choice": 2, "cell": {"a": 5.476, "b": 13.379, "c": 24.39}, "sites": [["Cs", "16g", 0.125, 0.125, 0.3013], ["Be", "8a", 0.125, 0.125, 0.125], ["Si", "8b", 0.125, 0.125, 0.625], ["S", "32h", 0.1236, 0.2891, 0.8277]], "relaxed_in": "r²SCAN+rVV10", "starting_structure": "a calculated one from the Alexandria database"}, "ground_state": {"method": "r²SCAN+rVV10", "program": "dft", "energy_above_hull_meV_per_atom": 8, "magnetic_order": "none"}, "notes_on_the_results": {"notes": ["Holes, whose edge lies at Γ: 1.02 mₑ along a, 1.75 along b and 190 along c, with a harmonic mean of 1.92. Their density-of-states mass, with all bands and valleys, is 3.50 mₑ. At the edge's own wavevector, the next band lies 0.02 eV lower. Among the states within 0.1 eV of the edge, that vertical distance falls to zero.", "The remaining notes are on the crystal's structure and ground state.", "The crystal lies 8 meV per atom above another structure of this formula, one from our own calculations in space group Fddd too but with its atoms arranged differently."]}, "run_times": {"this_property": ["r²SCAN+rVV10 single point with band energies, 5 runs (16 atoms, 20 k-points): from 11 s (bands at 40 k-points) to 34 s (bands at 226 k-points) on 16 vCPUs (Intel Xeon), summing to 2.1 min.", "r²SCAN+rVV10 single point with band energies (16 atoms, 20 k-points, bands at 1 k-point): 13 s on 4 vCPUs (Intel Xeon).", "BoltzTraP2, band interpolation and Boltzmann transport (16 atoms, 7 bands, 468 irreducible k-points): 3 s on 4 vCPUs (AMD EPYC).", "Together these used 34 vCPU-minutes."]}}